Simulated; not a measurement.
{"formula": "La4Pd2O", "space_group": "I4/mmm", "property": "magnetic ground state among collinear orders", "method": {"name": "r²SCAN", "program": "dft", "known_error": "On metals with no moment on V to Ni or in an f shell in our tests, it told rightly whether a magnet has a net moment or is an antiferromagnet in 4 of 7, gave moments to 7 of 18 that have no magnetic order, and made weak magnets' moments several times too large. Its competing phases and elements may have used any of our builds. Put on one zero, their energies agreed within 0.13 meV per atom in nine of ten, but about one magnetic run in fifty ended in another state."}, "notes": ["The polarisation is averaged over about 0.1 eV."], "caution": "Some of these results are doubtful; see the notes after them.", "values": {"magnetic_order": "ferromagnetic", "kind_of_order_is_decided_in_this_method": false, "net_moment_μB_per_formula_unit": 0.31, "magnetisation_T": 0.02, "spin_polarisation_at_fermi_level_percent": 10, "list_of_orders": [{"order": "parallel spins", "energy_meV_per_magnetic_atom": 0}, {"order": "no moments", "energy_meV_per_magnetic_atom": 4.1}]}, "structure": {"cell": {"a": 4.984, "c": 14.763}, "sites": [["La", "4c", 0, 0.5, 0], ["La", "4e", 0, 0, 0.1904], ["Pd", "4e", 0, 0, 0.3762], ["O", "2a", 0, 0, 0]], "relaxed_in": "r²SCAN", "starting_structure": "a calculated one from the Alexandria database"}, "ground_state": {"method": "r²SCAN", "program": "dft", "energy_above_hull_meV_per_atom": 78}, "notes_on_the_results": {"notes": ["By their coarse meshes of k-points, the list's energies can be several meV off.", "The magnetic order is undecided, since the lowest states are too close to rank with confidence. One of them has no moments, and the values are for another. The pairs that O bridges at over 140° are La–O–La at 5.62 Å (180°). The moment lies between the atoms. DFT often gives a metal weak moments that the real one lacks, so this one's may not be real.", "This is the lowest state found from nine collinear starts. The list's distances and energies, per magnetic atom, are from rougher runs with fewer k-points, on the structure relaxed from parallel spins. With the two compared states relaxed and with the full k-points, the best other state lies 2.5 meV per magnetic atom higher. The atoms that count as magnetic here are half of the La and all of the Pd."]}}